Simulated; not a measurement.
{"formula": "CsRb2UO4", "space_group": "C2/m", "property": "electric field gradients and quadrupole couplings", "method": {"name": "r²SCAN+U (U = 1 eV on uranium)", "program": "dft", "known_error": "In our tests on 74 crystals, none a known magnet or with a U, 83 quadrupole couplings lay typically 10% from the measured ones, but small ones can be far off, and in four salts with nearly degenerate d orbitals Fe's Mössbauer splittings were mostly 1.6 to 3 times too large."}, "notes": ["The gradients are for atoms at rest. Vzz is the tensor's principal value of largest size. A coupling is the size of eQVzz/h, for the isotope's tabulated quadrupole moment Q (Stone, IAEA, INDC(NDS)-0833, 2021). A site's number counts its element's sites in the structure's order.", "Spin–orbit coupling is left out, which can move the gradients at and beside U. In our tests it moved some heavy elements' by next to nothing, and Bi's in Bi₂Se₃ by over half.", "The gradients are those of the magnetic state, whose order, uneven filling of the orbitals or slight distortion can give a site a gradient or an asymmetry that the structure's symmetry forbids. Where it makes a site's atoms differ, the largest is given. An NQR line leaves out the hyperfine field of that order, which would split it.", "The remaining notes are on the crystal's structure and ground state.", "The ground state's moments on uranium are the spins alone, without the orbital moments that spin–orbit coupling brings. The real moments on uranium, and their order, may be quite different, or they may vanish.", "In our tests on UO₂, CeO₂ and CeF₃, the gap in r²SCAN+U was about 1 to 3 eV too narrow (against the measured gaps in Chen and Kaltsoyannis, J. Phys. Chem. C 126, 11426, 2022; Lukens et al., Chemical Science, 2023; and Itoh et al., Journal of Luminescence, 2009).", "With spin–orbit coupling a gap in r²SCAN+U is usually too narrow, so it needn't be nearer the real one than the gap without.", "r²SCAN+U can choose the wrong magnetic order, or give one to a crystal that really has none."], "caution": "The crystal's structure or ground state is in some doubt; see the notes after the results.", "values": {"sites": {"Cs": {"Vzz_1e21_V_per_m2": -29.1, "asymmetry": 0.41, "isotope": "133Cs", "quadrupole_coupling_size_MHz": 2.42, "highest_NQR_line_MHz": 0.509}, "Rb": {"Vzz_1e21_V_per_m2": -8.02, "asymmetry": 0.66, "Vzz_axis": "at 41° to its shortest bond (to O)", "isotope": "87Rb", "quadrupole_coupling_size_MHz": 25.9, "highest_NQR_line_MHz": 13.9}, "U": {"Vzz_1e21_V_per_m2": null}, "O1": {"Vzz_1e21_V_per_m2": -3.03, "asymmetry": 0.16, "isotope": "17O", "quadrupole_coupling_size_MHz": 1.88, "highest_NQR_line_MHz": 0.56}, "O2": {"Vzz_1e21_V_per_m2": -1.95, "asymmetry": 0.65, "isotope": "17O", "quadrupole_coupling_size_MHz": 1.21, "highest_NQR_line_MHz": 0.339}}}, "structure": {"cell": {"a": 12.917, "b": 3.637, "c": 7.285, "beta": 101.41}, "sites": [["Cs", "2a", 0, 0, 0], ["Rb", "4i", 0.2541, 0, 0.7323], ["U", "2d", 0, 0.5, 0.5], ["O", "4i", 0.0905, 0, 0.4168], ["O", "4i", 0.4027, 0, 0.2467]], "relaxed_in": "r²SCAN+U (U = 1 eV on uranium)", "starting_structure": "a calculated one from the Alexandria database"}, "ground_state": {"method": "r²SCAN+U", "program": "dft", "energy_above_hull_meV_per_atom": 0, "magnetic_order": "antiferromagnetic"}, "notes_on_the_results": {"notes": ["In 10²¹ V/m², Vzz comes out as +58.1 (asymmetry 0.32) at U. That isn't given as a value, since the f shell may be partly filled, and this calculation can't be relied on for which of its orbitals are filled.", "The remaining notes are on the crystal's structure and ground state.", "The electrons with a U may settle in several states, and this is the lowest that a search found in this cell."]}, "run_times": {"this_property": ["r²SCAN+U single point with electric field gradients (16 atoms, 120 k-points, spin-polarised): 45 s on 16 vCPUs (Intel Xeon)."]}}